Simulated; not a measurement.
{"formula": "SrZn2GaSi", "space_group": "I4mm", "property": "plasma frequency and Fermi velocity", "method": {"name": "r²SCAN", "program": "The DFT code and BoltzTraP2 26.3.1", "known_error": "In our tests on 28 metals, its plasma frequencies missed the measured ones by 13% in the median and were mostly too high, most of all in the magnets Fe and FeSn, at 1.7 and 2.6 times the measured."}, "notes": ["BoltzTraP2 interpolated the bands from 187 irreducible k-points. The sums over the Fermi surface are at 300 K, without spin–orbit coupling. The plasma frequency is Drude's, unscreened. All electrons are taken to have one mean free path λ, which isn't calculated. Correlations that make electrons heavier are left out."], "structure": {"cell": {"a": 4.261, "c": 10.706}, "sites": [["Sr", "2a", 0, 0, 0], ["Zn", "4b", 0, 0.5, 0.2476], ["Ga", "2a", 0, 0, 0.3833], ["Si", "2a", 0, 0, 0.6157]], "relaxed_in": "r²SCAN", "starting_structure": "a calculated one from the Open Quantum Materials Database"}, "values": {"plasma_frequency_eV": 4.88, "rms_fermi_velocity_1e5_m_per_s": 8.64, "resistivity_times_mean_free_path_1e-16_ohm_m2": 19.0, "lowest_plasma_frequency_eV": 3.6, "highest_plasma_frequency_eV": 5.41, "resistivity_times_mean_free_path_along_best_axis_1e-16_ohm_m2": 16.0, "resistivity_times_mean_free_path_along_worst_axis_1e-16_ohm_m2": 30.3}, "ground_state": {"method": "r²SCAN", "program": "dft", "energy_above_hull_meV_per_atom": 0, "magnetic_order": "none"}, "notes_on_the_results": {"notes": ["The plasma frequency is 5.41 eV in the ab plane and 3.60 along c, with a root mean square of 4.88. On their own k-mesh, these sums have 0.24 states per eV and atom at the Fermi level.", "The resistivity times λ is 16.0 × 10⁻¹⁶ Ω m² in the ab plane and 30.3 along c, with a harmonic mean of 19.0."]}, "run_times": {"this_property": ["r²SCAN single point with band energies, 3 runs (5 atoms, 512 k-points): from 15 s (bands at 89 k-points) to 27 s (bands at 320 k-points) on 4 vCPUs (AMD EPYC), summing to 64 s.", "BoltzTraP2, band interpolation and Boltzmann transport, 2 runs (5 atoms, 3 bands): 8 s (89 irreducible k-points) and 9 s (187 irreducible k-points) on 4 vCPUs (Intel Xeon).", "Together these used 5.4 vCPU-minutes."]}}